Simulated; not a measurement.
{"material": "amorphous SiO₂/largely crystalline HfO₂ with an oxide layer of 50% La and 50% Na, at 10.9×10¹⁴ cations/cm²", "family": "thinner and thicker dipole layers between amorphous silica and largely crystalline hafnia", "design": {"dopant": "Na", "codopant": "La", "share": 50, "cations": 12}, "added_cations_1e14_per_cm2": {"La": 5.44, "Na": 5.44}, "method": "Learned potentials made this structure. NEP89 quenched the two films, and PET-MAD relaxed them, and then, with every mass set to 25 u, melted the middle of the stack at 5000 K, held it at 3200 K for 4.5 ps, cooled it to 1400 K in 9 ps and then to 100 K, and relaxed it. r²SCAN at 500 eV (PAW, Γ point, dipole correction) then relaxed it for up to 12 steps, towards 0.12 eV/Å. Atoms tagged 0 stayed where the potentials put them, and those tagged 2 moved as one body. The undoped stacks' and crystalline oxides' values were calculated beforehand in the DFT code, with the same PAW files. A threshold shift is the vacuum step of a blank, which is the same stack with a layer of HfO₂, less this stack's. The blank's layer has as many cations as this one. What HSE06 adds to the blank is taken from a blank with eight. No cell was tested for whether bonds still join the silica to the hafnia.", "check_against_measurements": "At this dose the method failed its check. With La, Al and Y, mean shifts from the blank were 0.37 V off, where predicting no shift gives 0.29, though the three came out in the measured order. From the stack with no layer, which wasn't the check's zero, they were 0.20 V off. The measured values were interpolated or scaled from other doses, and the other elements and quantities are unchecked at this one. Measured with La alone, in other stacks: −55 mV for each 10¹⁴/cm² (Suarez-Segovia et al., IEEE Electron Device Letters), and −0.35 V from a cap of unknown dose (Sato et al., VLSI Symposium 2008). No measured shift was compared for Na.", "limits": "There is no silicon channel, gate metal or fixed charge, and the layer was put at the interface by hand. The potentials have no explicit long-range electrostatics. PET-MAD's energies favour large dipoles more than r²SCAN's do, so it probably exaggerates differences between layers. The slab's free faces can set its gap. The melt's height is fixed by an assumed volume for each oxide, which the added thickness mostly repeats.", "note": "This is one small glass. Its step scatters from glass to glass by 0.6 to 1.2 V, depending on the layer, so only the mean of many is a prediction. A state's shares are as the DFT code divides it among the atoms, and another division would give other shares.", "zero_of_the_shifts": "The blank only adds HfO₂ to HfO₂, which should shift nothing, yet its vacuum step lies 0.41 ± 0.05 V from that of the stack with no layer, for an unknown cause. So the zero of these shifts is unsure by about that much, and those from the blank were mostly more negative than the measured ones.", "threshold_shift_of_all_cells_V": {"mean": -1.613, "standard_error": 0.081, "cells": 126, "mean_from_the_stack_with_no_layer": -1.198}, "r2SCAN": {"vacuum_step_hafnia_less_silica_eV": 1.24, "slab_gap_eV": 2.952, "highest_filled_state_shares": {"Si": 0.0, "O": 0.95, "Hf": 0.04, "La": 0.01, "Na": 0.0}, "lowest_empty_state_shares": {"Si": 0.46, "O": 0.52, "Hf": 0.0, "La": 0.0, "Na": 0.01}, "threshold_shift_V": -1.98, "largest_force_left_eV_per_angstrom": 0.071, "dopants": {"La": {"effective_coordination_number": 6.4, "oxygen_bond_angstrom": 2.468, "share_of_its_oxygens_on_Si": 0.55, "share_of_its_oxygens_on_Hf": 0.65}, "Na": {"effective_coordination_number": 4.94, "oxygen_bond_angstrom": 2.439, "share_of_its_oxygens_on_Si": 0.61, "share_of_its_oxygens_on_Hf": 0.64}}, "Si_O_Si_bridges": 39, "oxygens_on_one_Si": 19, "O_O_bonds": 0}, "structure_from_the_learned_potentials": {"cell_angstrom": [10.5, 10.5, 31.0], "elements": "Si O O Si Si Si Si O O Si Si O Si O O O O O O Si O O Si O O O O Si O Si O Si O O O O O O Si O O O Si O Si O Si Si O Si O Si Si O O Si O O O O O O O Si O Si O O O O O O O O O O Hf O O O O O O Hf Hf O Hf Hf Hf Hf O Hf O O Hf Hf Hf O O O O O O Hf Hf O O O O O O O Hf O O Hf O O O O O Hf O Hf O O O O O O O Hf O Hf O Hf Hf O O O Hf O Hf Hf O La Na O O La O O La Na O Na La La La Na Na O O O Na O O O", "tags": "111001111100101010001101100110101000101010111000011100101001101101110101111211211211111112111211211121221121112122111221211122121221121121112211111111111111111111111111", "positions_angstrom": [[0.574, 7.463, 17.982], [6.54, 8.425, 13.727], [6.216, 4.01, 17.265], [3.596, 3.694, 6.692], [5.059, 10.08, 8.512], [10.14, 1.546, 17.137], [4.535, 3.823, 14.052], [8.517, 1.498, 11.159], [0.647, 7.788, 12.464], [10.231, 6.565, 12.944], [6.963, 6.134, 8.279], [6.933, 4.547, 8.57], [9.317, 0.084, 11.261], [4.485, 0.013, 5.301], [4.709, 4.599, 10.413], [4.47, 0.942, 7.815], [3.182, 1.418, 11.327], [0.477, 1.61, 7.959], [4.698, 9.013, 7.364], [1.615, 8.083, 7.15], [1.128, 3.163, 11.676], [10.387, 5.875, 9.401], [4.222, 6.594, 6.644], [9.656, 3.605, 10.142], [7.144, 3.643, 10.89], [10.227, 4.294, 7.301], [6.672, 10.283, 8.678], [4.273, 0.19, 11.441], [5.873, 3.006, 13.617], [5.058, 1.201, 6.298], [1.836, 1.485, 13.652], [3.952, 9.093, 5.9], [9.908, 10.27, 9.76], [4.401, 7.62, 5.364], [2.312, 8.982, 5.941], [0.42, 6.954, 7.078], [3.814, 9.548, 12.505], [8.428, 6.353, 7.576], [3.259, 4.406, 9.623], [5.656, 6.439, 7.387], [0.02, 6.164, 14.482], [4.059, 3.789, 8.239], [6.215, 1.398, 13.352], [3.331, 3.511, 13.009], [6.299, 4.735, 10.061], [4.502, 2.638, 5.848], [7.608, 0.792, 7.779], [0.862, 3.185, 7.776], [8.03, 2.126, 8.651], [8.092, 8.639, 13.222], [4.071, 3.451, 15.578], [0.498, 4.565, 10.546], [9.959, 5.845, 7.817], [2.048, 3.235, 6.675], [8.305, 9.367, 11.735], [10.395, 0.1, 8.212], [6.706, 6.41, 9.924], [1.39, 3.783, 9.202], [3.802, 5.15, 6.043], [4.41, 9.924, 9.982], [4.87, 5.382, 13.984], [8.996, 0.065, 7.35], [7.262, 6.47, 20.205], [2.34, 2.356, 12.39], [0.916, 9.347, 7.951], [8.331, 2.741, 10.137], [2.309, 5.332, 10.553], [5.692, 0.88, 11.875], [6.688, 1.162, 6.463], [10.408, 5.326, 11.92], [2.917, 7.122, 7.559], [0.035, 0.864, 15.717], [3.525, 7.677, 22.017], [1.654, 3.468, 20.953], [10.121, 5.419, 20.882], [6.804, 0.275, 25.699], [5.917, 9.437, 17.994], [9.154, 7.584, 21.921], [8.734, 6.051, 24.059], [0.99, 8.839, 21.078], [2.092, 7.56, 18.684], [9.998, 4.011, 23.317], [4.807, 8.488, 19.718], [4.588, 9.264, 14.43], [9.862, 4.802, 15.884], [3.073, 7.728, 14.5], [3.188, 1.558, 19.915], [2.772, 8.728, 20.338], [0.323, 2.39, 22.326], [5.332, 5.851, 24.568], [6.62, 8.494, 21.681], [5.606, 2.394, 22.824], [8.091, 5.894, 16.427], [3.645, 9.443, 24.527], [5.812, 10.317, 21.011], [10.406, 5.933, 22.735], [7.671, 7.629, 23.352], [3.793, 10.296, 21.566], [9.439, 0.504, 18.183], [9.1, 9.065, 14.37], [6.717, 4.853, 25.542], [2.198, 10.37, 19.189], [0.437, 7.552, 23.823], [5.564, 9.894, 24.508], [2.977, 7.807, 16.5], [4.864, 0.629, 19.218], [7.478, 2.718, 23.609], [6.215, 6.148, 22.741], [6.764, 0.42, 17.102], [4.143, 5.187, 21.029], [2.056, 2.514, 23.443], [9.244, 9.952, 21.011], [2.809, 0.586, 23.271], [6.13, 7.922, 24.679], [8.19, 4.215, 19.123], [5.31, 6.743, 20.875], [3.989, 2.378, 21.582], [6.45, 0.307, 22.891], [4.69, 4.138, 23.545], [4.919, 8.493, 16.431], [3.578, 6.583, 25.07], [3.012, 4.189, 22.283], [5.193, 5.878, 18.742], [7.172, 5.673, 18.237], [8.613, 9.309, 23.97], [9.957, 0.843, 23.414], [0.988, 1.95, 17.978], [8.969, 2.438, 25.648], [9.958, 8.261, 18.841], [1.905, 5.677, 23.036], [4.525, 1.329, 24.095], [0.18, 0.218, 19.886], [7.296, 7.942, 18.124], [8.247, 0.967, 24.529], [8.607, 4.149, 14.441], [10.255, 9.292, 22.744], [8.371, 4.094, 24.744], [6.478, 1.889, 21.006], [1.505, 0.922, 21.412], [7.19, 9.994, 19.586], [2.528, 7.71, 23.826], [1.523, 9.641, 23.575], [4.311, 4.489, 17.55], [8.272, 8.293, 20.07], [3.404, 2.983, 18.462], [7.042, 5.847, 14.413], [8.812, 9.284, 16.635], [2.981, 10.011, 15.563], [7.744, 1.249, 13.742], [7.396, 1.979, 18.871], [10.439, 0.263, 12.362], [9.207, 2.88, 16.976], [9.879, 2.32, 13.6], [7.948, 4.588, 21.326], [0.933, 8.221, 16.558], [7.072, 2.348, 15.767], [2.462, 1.755, 16.028], [0.172, 4.087, 19.25], [0.943, 9.47, 14.144], [9.306, 7.638, 10.408], [2.886, 7.309, 11.961], [9.855, 2.062, 20.49], [0.148, 5.923, 17.61], [5.229, 0.645, 14.414], [2.267, 5.356, 14.584], [3.169, 5.871, 16.658], [0.834, 3.588, 15.354], [8.594, 7.033, 12.817]]}, "structure_after_r2SCAN": {"cell_angstrom": [10.5, 10.5, 31.0], "elements": "Si O O Si Si Si Si O O Si Si O Si O O O O O O Si O O Si O O O O Si O Si O Si O O O O O O Si O O O Si O Si O Si Si O Si O Si Si O O Si O O O O O O O Si O Si O O O O O O O O O O Hf O O O O O O Hf Hf O Hf Hf Hf Hf O Hf O O Hf Hf Hf O O O O O O Hf Hf O O O O O O O Hf O O Hf O O O O O Hf O Hf O O O O O O O Hf O Hf O Hf Hf O O O Hf O Hf Hf O La Na O O La O O La Na O Na La La La Na Na O O O Na O O O", "tags": "111001111100101010001101100110101000101010111000011100101001101101110101111211211211111112111211211121221121112122111221211122121221121121112211111111111111111111111111", "positions_angstrom": [[0.664, 7.6, 17.813], [6.613, 8.536, 13.66], [6.24, 4.755, 16.475], [3.596, 3.694, 6.692], [5.059, 10.08, 8.512], [10.318, 1.655, 16.996], [4.544, 4.009, 13.722], [8.538, 1.542, 11.118], [0.708, 7.849, 12.27], [10.306, 6.652, 12.843], [6.963, 6.134, 8.279], [6.933, 4.547, 8.57], [9.345, 0.148, 11.246], [4.485, 0.013, 5.301], [4.713, 4.652, 10.372], [4.47, 0.942, 7.815], [3.13, 1.419, 11.125], [0.477, 1.61, 7.959], [4.698, 9.013, 7.364], [1.615, 8.083, 7.15], [1.094, 3.182, 11.602], [10.422, 5.9, 9.379], [4.222, 6.594, 6.644], [9.638, 3.67, 10.085], [7.139, 3.662, 10.879], [10.227, 4.294, 7.301], [6.672, 10.283, 8.678], [4.272, 0.263, 11.372], [5.921, 3.169, 13.482], [5.058, 1.201, 6.298], [1.954, 1.538, 13.531], [3.952, 9.093, 5.9], [9.932, 10.28, 9.748], [4.401, 7.62, 5.364], [2.312, 8.982, 5.941], [0.42, 6.954, 7.078], [3.833, 9.65, 12.457], [8.428, 6.353, 7.576], [3.261, 4.419, 9.619], [5.656, 6.439, 7.387], [0.217, 6.313, 14.36], [4.059, 3.789, 8.239], [6.227, 1.547, 13.263], [3.418, 3.529, 12.668], [6.3, 4.763, 10.065], [4.502, 2.638, 5.848], [7.608, 0.792, 7.779], [0.862, 3.185, 7.776], [8.03, 2.126, 8.651], [8.176, 8.694, 13.171], [4.013, 3.75, 15.248], [0.512, 4.585, 10.533], [9.959, 5.845, 7.817], [2.048, 3.235, 6.675], [8.353, 9.419, 11.679], [10.395, 0.1, 8.212], [6.685, 6.426, 9.906], [1.39, 3.783, 9.202], [3.802, 5.15, 6.043], [4.42, 9.909, 9.965], [4.852, 5.56, 13.506], [8.996, 0.065, 7.35], [7.348, 6.656, 19.959], [2.36, 2.378, 12.227], [0.916, 9.347, 7.951], [8.335, 2.785, 10.119], [2.3, 5.349, 10.533], [5.668, 1.014, 11.787], [6.688, 1.162, 6.463], [10.423, 5.355, 11.885], [2.917, 7.122, 7.559], [0.219, 0.996, 15.573], [3.613, 7.814, 21.815], [1.773, 3.587, 20.668], [10.147, 5.524, 20.677], [6.859, 0.43, 25.475], [6.0, 9.711, 17.812], [9.221, 7.737, 21.706], [8.789, 6.207, 23.835], [1.064, 9.02, 20.846], [2.175, 7.746, 18.504], [10.053, 4.166, 23.093], [4.879, 8.642, 19.492], [4.713, 9.372, 14.321], [10.0, 4.992, 15.732], [3.171, 7.91, 14.411], [3.251, 1.799, 19.629], [2.884, 8.892, 20.172], [0.366, 2.541, 22.117], [5.386, 6.007, 24.344], [6.682, 8.654, 21.464], [5.652, 2.565, 22.616], [8.37, 6.243, 16.22], [3.699, 9.598, 24.303], [5.845, 10.482, 20.818], [10.449, 6.086, 22.526], [7.725, 7.785, 23.128], [3.854, 10.416, 21.387], [9.608, 0.572, 17.989], [9.207, 9.179, 14.269], [6.771, 5.008, 25.318], [2.336, 10.519, 19.003], [0.491, 7.708, 23.599], [5.619, 10.049, 24.284], [3.06, 8.104, 16.439], [4.929, 0.793, 19.022], [7.533, 2.873, 23.385], [6.282, 6.291, 22.504], [6.851, 0.706, 16.954], [4.192, 5.35, 20.819], [2.111, 2.67, 23.219], [9.329, 10.119, 20.796], [2.863, 0.742, 23.047], [6.184, 8.077, 24.455], [8.145, 4.41, 18.75], [5.39, 6.885, 20.653], [4.051, 2.507, 21.344], [6.504, 0.462, 22.667], [4.745, 4.294, 23.321], [5.048, 8.664, 16.297], [3.632, 6.738, 24.846], [3.067, 4.344, 22.062], [5.295, 5.984, 18.557], [7.261, 5.986, 17.937], [8.668, 9.464, 23.746], [10.012, 0.998, 23.19], [1.153, 2.07, 17.867], [9.024, 2.594, 25.424], [10.019, 8.342, 18.666], [1.96, 5.833, 22.812], [4.579, 1.484, 23.871], [0.327, 0.323, 19.702], [7.374, 8.18, 17.92], [8.301, 1.122, 24.305], [8.712, 4.27, 14.364], [10.312, 9.446, 22.541], [8.425, 4.249, 24.52], [6.547, 2.06, 20.815], [1.563, 1.093, 21.199], [7.255, 10.178, 19.415], [2.582, 7.865, 23.602], [1.578, 9.797, 23.351], [4.402, 4.775, 17.23], [8.333, 8.474, 19.881], [3.624, 3.142, 18.113], [7.032, 5.864, 14.365], [8.955, 9.307, 16.501], [3.075, 10.128, 15.538], [7.755, 1.39, 13.653], [7.674, 2.056, 18.816], [10.505, 0.355, 12.292], [9.381, 2.985, 16.86], [9.961, 2.408, 13.576], [7.964, 4.763, 21.012], [0.983, 8.393, 16.402], [7.217, 2.602, 15.647], [2.639, 1.917, 15.853], [0.237, 4.223, 19.044], [1.072, 9.542, 14.024], [9.732, 7.857, 10.366], [3.094, 7.223, 12.037], [9.891, 2.227, 20.264], [0.33, 6.042, 17.448], [5.22, 0.806, 14.317], [2.394, 5.549, 14.522], [3.219, 6.136, 16.512], [0.94, 3.727, 15.191], [8.672, 7.102, 12.787]]}, "run_times": ["melt and quench of 2 cells with the learned potential PET-MAD, 64 runs (168 atoms): 3,001 to 10,819 s each on 4 vCPUs (AMD EPYC, Intel Xeon).", "r²SCAN relaxation, 126 runs (168 atoms): 140 to 1,086 s each on 16 vCPUs (AMD EPYC, Intel Xeon).", "HSE06 single point, 4 runs (168 atoms): 629 to 934 s each on 16 vCPUs (AMD EPYC, Intel Xeon)."]}